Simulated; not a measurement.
{"formula": "ZrGeTe4", "space_group": "Cmc2_1", "property": "Pockels effect", "method": {"name": "r²SCAN perturbation theory for χ⁽²⁾, the Raman tensors and the Born charges, and r²SCAN+rVV10 finite displacements for the vibrations at Γ, in a clamped cell at 0 K and at low optical frequency", "program": "The DFT code, with our own scripts for combining those by Veithen, Gonze and Ghosez's formula", "known_error": "The error of these figures isn't known, since our tests against measurement counted no such run."}, "notes": ["The values leave out spin–orbit coupling."], "caution": "Some of these results are doubtful; see the notes after them.", "values": {"largest_r_pm_per_V": null, "largest_n3r_pm_per_V": null, "largest_n3r_over_the_permittivity_along_the_field_pm_per_V": null}, "structure": {"cell": {"a": 4.007, "b": 16.194, "c": 11.078}, "sites": [["Zr", "4a", 0, 0.1529, 0], ["Ge", "4a", 0, 0.2716, 0.1911], ["Te", "4a", 0, 0.1208, 0.7264], ["Te", "4a", 0, 0.2217, 0.4233], ["Te", "4a", 0, 0.3994, 0.6859], ["Te", "4a", 0, 0.4815, 0.4698]], "relaxed_in": "r²SCAN+rVV10", "starting_structure": "a measured one from the Crystallography Open Database"}, "ground_state": {"method": "r²SCAN+rVV10", "program": "dft", "energy_above_hull_meV_per_atom": 0, "magnetic_order": "none"}, "notes_on_the_results": {"notes": ["This run failed a check, so its figures are only in these notes, as calculated, and aren't given as values. In r²SCAN+rVV10 the least direct gap is only 0.55 eV, under our limit of 0.7 eV, below which a response of third order depends strongly on the gap, and may not be converged.", "The electrons' response keeps r²SCAN's own gap, which is about 0.6 eV on its k-mesh, though a mesh can miss the band edges. The cell is clamped, as above its acoustic resonances, so the part that a piezoelectric strain adds is left out.", "r in pm/V, with its electrons' and its ions' parts in brackets, and x, y and z along a, b and c: r₃₃ = +14.8 (+11.3, +3.53), r₂₃ = +10.3 (+6.46, +3.83), r₅₁ = +6.96 (+3.42, +3.54), r₄₂ = +5.53 (+4.14, +1.39), r₁₃ = +4.68 (+3.57, +1.11), and symmetry gives the rest.", "The largest coefficient for any polarisation of the light and direction of the field is 14.8 pm/V, for light polarised along c and a field along c. The clamped permittivity along that field is 18.5.", "Of that coefficient, taken as positive, the electrons give +11.3 pm/V and the ions +3.53. The ions' largest parts come from the vibrations at 175 cm⁻¹ (+1.85 pm/V, with its kinetic energy 35% on Te, 34% on Zr and 30% on Ge) and 43 cm⁻¹ (+0.53 pm/V, with 81% on Te and 14% on Ge).", "The electrons' refractive index n at low frequency is 3.863 for light polarised along a, 3.160 along b and 3.946 along c. A field E changes the refractive index n by −n³rE/2.", "The product n³r reaches 908 pm/V, for about the same light and field as r.", "The ratio of n³r to the clamped permittivity along the field reaches 49.1 pm/V, for light polarised at θ = 8° from z and φ = 90° from x, and a field at θ = 24° from z and φ = 90° from x. There n is 3.925, the clamped permittivity is 17.3, and r is 14.0 pm/V, of which the electrons give +10.7 pm/V and the ions +3.38. The ions' largest parts come from the vibrations at 175 cm⁻¹ (+1.67 pm/V, with its kinetic energy 35% on Te, 34% on Zr and 30% on Ge) and 43 cm⁻¹ (+0.49 pm/V, with 81% on Te and 14% on Ge).", "The remaining notes are on the crystal's structure and ground state.", "In r²SCAN+rVV10, a gap as narrow as this crystal's is often half the real one, or less."]}, "run_times": {"this_property": ["r²SCAN DFPT Raman tensors and χ⁽²⁾ with their ground state (12 atoms, 24 k-points, 192-point k-mesh for the density and further k-points of its own for the field's response): 40 min on 16 vCPUs (AMD EPYC).", "r²SCAN+rVV10 finite-difference Γ-point phonons with their ground state (12 atoms, 120 k-points): 5.0 min on 16 vCPUs (AMD EPYC).", "r²SCAN DFPT permittivity and Born charges with their ground state (12 atoms, 120 k-points, further k-points of its own for the field's response): 2.6 min on 16 vCPUs (AMD EPYC).", "Together these used 13 vCPU-hours."]}}